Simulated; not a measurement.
{"formula": "NbS2Cl2", "space_group": "C2/m", "property": "relaxed structure and ground state", "method": {"name": "PBEsol", "program": "VASP 6.6.1", "in_general": "The crystal is relaxed with density functional theory in VASP, a plane-wave PAW code, using PBEsol, a GGA functional, with spin. DFT starts from a learned potential's guess (PET-MAD or PET-OMat) where that lies near the starting structure, and from the starting structure too where the guess goes far. A few collinear magnetic orders are tried wherever a moment survives, and the relaxation keeps the starting symmetry unless such an order lowers it. All this is at 0 K, for perfectly ordered crystals, without zero-point energy, spin–orbit coupling, a Hubbard U or long-range dispersion forces. VASP gives the energies, forces and stresses, and our own optimiser moves the atoms and the cell, with the stress corrected for the finite cutoff."}, "values": {"volume_Å3_per_atom": 22.86, "density_g_per_cm3": 3.31, "formation_energy_eV_per_atom": -1.124, "band_gap_eV": 1.44, "least_direct_gap_eV": 1.44, "magnetic_order": "none"}, "structure": {"cell": {"a": 6.208, "b": 11.026, "c": 7.08, "beta": 109.36}, "sites": [["Nb", "4g", 0, 0.1299, 0], ["S", "4i", 0.1408, 0, 0.3022], ["S", "4i", 0.3418, 0, 0.1298], ["Cl", "8j", 0.2283, 0.2075, 0.7858]], "relaxed_in": "PBEsol", "starting_structure": "a measured one from the Crystallography Open Database", "before_relaxation": {"space_group": "C2/m", "cell": {"a": 6.278, "b": 11.091, "c": 6.693, "beta": 111.06}, "sites": [["Nb", "4g", 0, 0.1295, 0], ["S", "4i", 0.1468, 0, 0.3242], ["S", "4i", 0.3441, 0, 0.1477], ["Cl", "8j", 0.2214, 0.2077, 0.7653]]}}, "measured": ["Measured at an unlisted temperature: a = 6.278 Å, b = 11.091 Å, c = 6.693 Å and β = 111.06° (Rijnsdorp et al., Journal of Solid State Chemistry 30, 365, 1979; COD 1522781). The relaxed volume is 5.1% larger. In the measured cell, the relaxed fractional coordinates put every atom within 0.14 Å of its measured place."], "notes_on_the_results": {"notes": ["Relaxed NbS₂Cl₂: space group C2/m, 10 atoms in the primitive cell, 22.86 Å³ per atom, 3.31 g/cm³", "Neighbours: Nb has 4 S (2 at 2.47 and 2 at 2.48 Å), 4 Cl (2 at 2.54 and 2 at 2.58 Å) and 1 Nb at 2.87 Å. S1 has 1 S at 2.01 Å and 2 Nb at 2.48 Å. S2 has 1 S at 2.01 Å and 2 Nb at 2.47 Å. Cl has 2 Nb at 2.54 and 2.58 Å (106° apart).", "The strongest bonds, judged by their lengths, form layers, and the shortest contact between those is S–S at 3.76 Å.", "Formation energy: −1.124 eV per atom, from bcc Nb (space group Im-3m), orthorhombic S₈ (space group Fddd) and Cl₂ molecules.", "Magnetism: no moments survive from a start with parallel spins.", "Band gap (PBEsol): 1.44 eV, direct, at the zone-boundary point k = (0, 1, 0.5). Here k is in the reciprocal axes of the conventional cell."]}, "run_times": {"this_calculation": ["VASP, PBEsol single point (10 atoms, 3×3×3 k-mesh, spin-polarised, light settings): 35 s on 16 vCPUs (AMD EPYC).", "The learned potential PET-OMat, finite-difference Hessian to precondition DFT's relaxation, 2 runs (10 atoms): 9 to 12 s each on 4 vCPUs.", "VASP, PBEsol relaxation, 2 runs (10 atoms): 1.9 min (3×3×3 k-mesh, 5 steps) and 1.9 min (100 k-points, 3 steps) on 16 vCPUs (Intel Xeon).", "VASP, PBEsol single point with band energies (10 atoms, 45 k-points, bands at 126 k-points): 2.9 min on 16 vCPUs (AMD EPYC).", "Together these used 2.0 vCPU-hours."]}}